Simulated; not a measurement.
{"what": "Modifying a surface, as before an etch: added Br, on bare Au(100)", "coverage": "8 Br atoms in the cell, which is 5.9 per nm², or 1/2 for each (1×1) cell of the unreconstructed face", "series": "The coverage changes, through 1, 4, 8, 12, 16 and 24 in the cell.", "method": "Plane-wave PAW DFT in our DFT code, with a smooth cutoff centred on 570 eV, a Γ-centred 3×3 mesh, a dipole correction, and Gaussian smearing of 0.2 eV, extrapolated to zero. Slabs and gases were relaxed in r²SCAN+rVV10. RPBE and rev-vdW-DF2 are single points on the r²SCAN+rVV10 structures and lattice, and of those only rev-vdW-DF2 has dispersion. The cell keeps the untreated lattice, so a modified layer can be strained. Energies have no zero-point, thermal or spin–orbit terms, and none is a barrier. Each slab's energy had a search for lower electronic states, spin-polarised ones included. Each gas is the lowest of a few shapes, in each functional's own lowest spin, which needn't be the measured ground state.", "starting_surface": "Au₈₀, over 134.5 Å². The slab was cut from the bulk crystal, with 5 atomic layers. The lowest 2 are held at the bulk's places. It lacks any reconstruction that needs a larger cell or another number of atoms, which the real clean face can have.", "search": "Basin hopping with short anneals, on the learned potentials PET-MAD-XS and PET-MAD-S (1.6), which have no spin, tried 20,441 structures, with the added atoms on the surface, in its bonds and beneath it. The lowest structures with other added elements were also tried here, first on a learned potential. The structure shown was missed by this coverage's own search, and made from the lowest with another element in the added one's place. The surface's own atoms could move, but none was added or lost. A structure didn't count if a molecule had come off, if two like added atoms had bonded, if one lay among the held atoms, or if it stood over 6 Å above the starting top. DFT calculated 17 of them and relaxed 6, with PET-MAD-S choosing the optimiser's steps. DFT ranked them without spin, apart from the few that had a search for lower states. The lowest in this cell needn't be the real surface's form, nor one that it can reach.", "known_errors": "This kind's check against measurements passed for structures, and missed for energies and levels. In r²SCAN+rVV10, 25 bond lengths of adatoms on metals, Si and Ge were off by a mean 1.3% (0.03 Å), and the commonest site was right in all 30 layers, though for I on Ni(100) the lowest structure was a rebuilt one, and not the measured overlayer. It overbound H, O, Cl and I on metals by a mean 12% of the bond to the free atom (0.41 eV in 14 cases, against a mark of 8%), and by 28% in the four with a halogen. On those 14, rev-vdW-DF2 erred by 12% and RPBE by 5%. They take the lowest calculated coverage, which can be below the measured one. In r²SCAN+rVV10, eight changes of a work function, ionisation energy or electron affinity were off by a mean 38% (0.51 eV, against a mark of 25%), and 11 of 12 measured signs were right. The largest error was 87% (2.6 eV), for O on diamond, where the search found a rebuilt layer that the real surface needn't have. Against nine measured enthalpies of reactions among main-group gases, the bare electronic energies were off by a mean 2% (0.16 eV) in r²SCAN+rVV10, 8% in RPBE, 5% in rev-vdW-DF2 and 2% in HSE06. Against four of tungsten's fluorides, which also lack spin–orbit coupling, r²SCAN+rVV10 overbound by a mean 7% (0.9 eV). Removal energies haven't been checked against measurements, and aren't etch rates. They can jump by several eV between coverages, with how well the hole heals. Of about 1,600 whose remaining atoms another calculation also reached, a fifth were over 10% lower with the rest in its lowest known form. RPBE's removal energies can be far below the others'. In one test each on Si, TiN and HfO₂, relaxing the slabs in RPBE at its own volume raised them by 1, 5 and 19% (up to 0.65 eV), which closed under a fifth of that difference. A second search, twice as hard and from another seed, ended over 0.05 eV a cell above or below the first in 3 of 78 plain overlayers, and in 33 of 76 rebuilt layers. Those 33 differed by a median 3% of the mean reaction energy (0.04 eV), and four by over 10%. On the same structures and one k-point, VASP differed from our DFT code by a mean 0.7% in both 173 reaction energies (0.01 eV) and 100 removal energies (0.03 eV).", "lowest_structure_in_r²SCAN+rVV10": "The added atoms lie on the surface, and break none of its back bonds.", "reaction_energies_eV (negative is downhill)": [{"reaction": "1/2 Br₂(g) → Br(surface)", "mean_from_the_starting_surface": {"r²SCAN+rVV10": -1.48, "RPBE": -0.7, "rev-vdW-DF2": -1.23}, "methods_on_its_sign": "they agree", "mean_from_4_to_8_in_the_cell": {"r²SCAN+rVV10": -1.39, "RPBE": -0.64, "rev-vdW-DF2": -1.18}}, {"reaction": "Br(g) → Br(surface)", "mean_from_the_starting_surface": {"r²SCAN+rVV10": -2.65, "RPBE": -1.82, "rev-vdW-DF2": -2.47}, "methods_on_its_sign": "they agree"}, {"reaction": "HBr(g) → Br(surface) + 1/2 H₂(g)", "mean_from_the_starting_surface": {"r²SCAN+rVV10": -0.96, "RPBE": -0.23, "rev-vdW-DF2": -0.79}, "methods_on_its_sign": "they agree"}], "taking_off_an_atom": {"about": "The energy to take one atom of the surface into the gas, alone or with ligands from within 5 Å. PET-MAD-S ranked up to 12 unlike atoms that have enough within that reach, mostly with only their own and the nearest others, and DFT relaxed what the easiest of those left behind. That had no further search, so each value is an upper bound on its reaction's energy in this cell. A lone atom was taken from a modified site. Bonds and moves are net changes, since a like atom can drop into the hole. Only these products were tried.", "from_this_surface": [{"leaves_as": "Au(g)", "its_unpaired_electrons_in_r²SCAN+rVV10": 1, "energy_eV": {"r²SCAN+rVV10": 4.12, "RPBE": 2.64, "rev-vdW-DF2": 3.66}, "methods_on_the_sign": "they agree", "bonds_cut": {"Au–Au": 8, "Au–Br": 1}, "net_bonds_gained_by_the_rest": {"Au–Br": 1}, "atoms_tried": 1, "largest_move_of_the_rest_Å": 1.03}, {"leaves_as": "AuBr(g)", "its_unpaired_electrons_in_r²SCAN+rVV10": 0, "energy_eV": {"r²SCAN+rVV10": 3.72, "RPBE": 1.62, "rev-vdW-DF2": 3.19}, "methods_on_the_sign": "they agree", "bonds_cut": {"Au–Au": 8, "Au–Br": 1}, "its_ligands": "It had 1 of its 1 ligand already.", "atoms_tried": 1, "largest_move_of_the_rest_Å": 0.36}, {"leaves_as": "AuBr₃(g)", "its_unpaired_electrons_in_r²SCAN+rVV10": 0, "energy_eV": {"r²SCAN+rVV10": 5.19, "RPBE": 2.11, "rev-vdW-DF2": 4.43}, "methods_on_the_sign": "they agree", "bonds_cut": {"Au–Au": 8, "Au–Br": 5}, "its_ligands": "It had 1 of its 3 ligands, and took 2 from other atoms.", "atoms_tried": 1, "largest_move_of_the_rest_Å": 0.21}], "from_the_starting_surface": [{"leaves_as": "Au(g)", "its_unpaired_electrons_in_r²SCAN+rVV10": 1, "energy_eV": {"r²SCAN+rVV10": 4.23, "RPBE": 2.85, "rev-vdW-DF2": 3.81}, "methods_on_the_sign": "they agree", "bonds_cut": {"Au–Au": 8}, "atoms_tried": 1, "largest_move_of_the_rest_Å": 0.12}]}, "the_modified_layer": {"about": "All in r²SCAN+rVV10, as means over each group. For the surface's own atoms, two numbers are the values before and after the modification. Bonds are judged by distance. A back bond joins two of the starting surface's atoms, other than H and terminal groups, and counts as broken once it's 25% longer or another atom has gone into it. ICOHP (more negative for a stronger covalent bond, and not a bond energy) and the bond order ICOBI come from our DFT code's own, still provisional projection, and compare only between bonds of the same elements. Bader's charges are left out where their basins are in doubt. Löwdin's depend on the projection, and show only trends.", "added_atoms": [{"atoms": "8 Br, bonded to 2 Au", "height_over_those_Å": 2.08, "Bader_charge_e": -0.27, "Löwdin_charge_e": -0.35, "Br–Au": {"length_Å": 2.595, "ICOHP_eV": -1.54, "ICOBI": 0.28}}], "lowest_and_highest_added_atom_over_the_starting_top_Å": [2.1, 2.1], "mean_distance_to_the_nearest_like_added_atom_Å": {"Br": 4.1}, "the_surface's_atoms": [{"atoms": "16 Au, bonded to 1 Br of the added atoms", "rise_Å": 0.02, "Bader_charge_e": [-0.05, 0.11], "change_of_Löwdin_charge_e": 0.2, "back_bonds_an_atom": {"before": 8.0, "kept": 8.0}, "kept_back_bonds": {"to": "Au", "length_Å": [2.891, 2.898], "ICOHP_eV": [-0.71, -0.67], "ICOBI": [0.116, 0.104]}}], "broken_back_bonds_in_the_cell": 0}, "levels_eV": {"work_function_before_and_after": {"r²SCAN+rVV10": [5.12, 5.95], "RPBE": [4.85, 5.63], "rev-vdW-DF2": [5.31, 5.91]}, "its_change": {"r²SCAN+rVV10": 0.82, "RPBE": 0.78, "rev-vdW-DF2": 0.6}}, "other_structures": {"others_that_r²SCAN+rVV10_relaxed_to_within_0.01_to_0.2_eV_a_cell": 1, "some_with_other_sites_or_bonds (which needn't be the next lowest)": [{"r²SCAN+rVV10_energy_above_this_one_eV_a_cell": 0.56, "added_atoms": "8 Br bonded to 2 Au. Broken bonds of the surface's own: 7. New ones: 1."}]}, "structure": {"about": "Relaxed in r²SCAN+rVV10, in Cartesian Å, and without its 48 deepest atoms.", "cell": [[11.597, 0.0, 0.0], [0.0, 11.597, 0.0], [0.0, 0.0, 28.0]], "added": ["Br 0.00 4.35 12.28", "Br 7.25 2.90 12.28", "Br 8.70 7.25 12.28", "Br 4.35 5.80 12.28", "Br 5.80 10.15 12.28", "Br 10.15 11.60 12.28", "Br 2.90 1.45 12.28", "Br 1.45 8.70 12.28"], "others": ["Au 4.25 10.17 10.20", "Au 4.45 1.43 10.20", "Au 4.37 4.25 10.20", "Au 10.12 1.55 10.20", "Au 7.15 7.27 10.20", "Au 1.48 7.15 10.20", "Au 7.27 1.35 10.20", "Au 1.35 1.47 10.20", "Au 7.22 4.45 10.20", "Au 1.55 4.32 10.20", "Au 10.05 4.37 10.20", "Au 10.17 10.05 10.20", "Au 4.33 7.35 10.20", "Au 1.43 10.25 10.20", "Au 7.35 10.12 10.20", "Au 10.25 7.22 10.20", "Au 5.79 2.90 8.16", "Au 2.90 2.91 8.16", "Au 2.90 11.59 8.16", "Au 2.91 8.70 8.16", "Au 5.81 5.80 8.16", "Au 5.80 8.69 8.16", "Au 5.80 0.01 8.16", "Au 8.70 2.90 8.16", "Au 2.89 5.80 8.16", "Au 0.01 0.00 8.16", "Au 8.70 5.79 8.16", "Au 11.60 2.89 8.16", "Au 8.69 11.60 8.16", "Au 11.59 8.70 8.16", "Au 8.70 8.71 8.16", "Au 0.00 5.81 8.16"]}, "run_times": ["r²SCAN+rVV10 relaxation of the starting surface in our DFT code, with other functionals' single points (80 atoms): 1,830 s on 16 vCPUs (AMD EPYC).", "r²SCAN+rVV10 relaxations of a gas in our DFT code, with other functionals' single points, 7 runs (1 to 4 atoms): 29 to 1,422 s each on 8 vCPUs (AMD EPYC).", "relaxations with the treatment undone, on the learned potential PET-MAD-S (1.6): 56 s on 32 vCPUs (AMD EPYC 9755).", "r²SCAN+rVV10 relaxations of the surfaces that products leave behind, in our DFT code, with other functionals' single points, 2 runs (79 to 86 atoms): 999 to 5,922 s each on 32 vCPUs (AMD EPYC, Intel Xeon 6975P-C).", "basin hopping on the learned potentials PET-MAD-XS and PET-MAD-S (1.6), 2 runs (88 atoms): 971 to 1,392 s each on 16 vCPUs (AMD EPYC, Intel Xeon).", "r²SCAN+rVV10 relaxations of a coverage's candidates in our DFT code, with other functionals' single points, 2 runs (88 atoms): 2,091 to 2,935 s each on 32 vCPUs (AMD EPYC, AMD EPYC 9755).", "relaxations with a learned potential, and not DFT, 2 runs (88 atoms): 1 s each on one shared H100."]}